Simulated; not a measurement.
{"formula": "In2Se3", "space_group": "Cc", "property": "Pockels effect", "method": {"name": "r²SCAN perturbation theory for χ⁽²⁾, the Raman tensors and the Born charges, and r²SCAN+rVV10 finite displacements for the vibrations at Γ, in a clamped cell at 0 K and at low optical frequency", "program": "The DFT code, with our own scripts for combining those by Veithen, Gonze and Ghosez's formula", "known_error": "In our tests on three crystals whose gaps in r²SCAN are under 1.5 eV, CdSe's r was 0.9 times the measured one, GaAs's 1.4 times, and CuCl's had the wrong sign."}, "notes": ["r is in Voigt's notation, with x along a, y along b and z normal to both. Symmetry gives the entries that aren't listed, and all change sign in the inverted crystal.", "Each largest value is over all polarisations of the light and directions of the field. The field's sense, which isn't given, is the one that makes r positive, and its parts' signs follow that.", "A field E changes the refractive index n by −n³rE/2.", "The electrons' and the ions' parts are given for the six largest entries only."], "caution": "The crystal's structure or ground state is in some doubt; see the notes after the results.", "values": {"largest_r_pm_per_V": 12.5, "largest_n3r_pm_per_V": 242, "largest_n3r_over_the_permittivity_along_the_field_pm_per_V": 18.6, "of_the_largest_r": {"light_polarised": "at θ = 3° from z and φ = 0° from x", "field": "at θ = 4° from z and φ = 180° from x", "electrons_part_pm_per_V": 7.91, "ions_part_pm_per_V": 4.61, "clamped_permittivity_along_the_field": 13.3, "vibrations_that_give_most": [{"frequency_cm-1": 58, "part_pm_per_V": 3.28, "kinetic_energy": "69% on Se and 31% on In"}, {"frequency_cm-1": 42, "part_pm_per_V": 1.48, "kinetic_energy": "55% on Se and 45% on In"}]}, "of_the_largest_n3r_over_the_permittivity": {"light_polarised": "at θ = 1° from z and φ = 180° from x", "field": "at θ = 13° from z and φ = 0° from x", "refractive_index": 2.686, "r_pm_per_V": 12.0, "electrons_part_pm_per_V": 7.78, "ions_part_pm_per_V": 4.24, "clamped_permittivity_along_the_field": 12.5, "vibrations_that_give_most": [{"frequency_cm-1": 58, "part_pm_per_V": 3.01, "kinetic_energy": "69% on Se and 31% on In"}, {"frequency_cm-1": 42, "part_pm_per_V": 1.39, "kinetic_energy": "55% on Se and 45% on In"}]}, "r_pm_per_V": {"r33": -12.5, "r23": 5.91, "r21": -5.3, "r62": -5.1, "r42": 4.09, "r13": 3.55, "r51": 2.54, "r11": 2.31, "r53": -0.61, "r31": 0.58}, "electrons_parts_pm_per_V": {"r33": -7.91, "r23": 3.12, "r21": -4.17, "r62": -4.1, "r42": 2.93, "r13": 2.16}, "ions_parts_pm_per_V": {"r33": -4.56, "r23": 2.79, "r21": -1.14, "r62": -1.0, "r42": 1.17, "r13": 1.39}, "refractive_indices_for_light_polarised": {"along b": 2.625, "at θ = 73° from z and φ = 0° from x": 2.626, "at θ = 17° from z and φ = 180° from x": 2.691}}, "structure": {"cell": {"a": 7.093, "b": 12.275, "c": 7.077, "beta": 109.23}, "sites": [["In", "4a", 0, 0.0847, 0], ["In", "4a", 0.0281, 0.2558, 0.5036], ["Se", "4a", 0.1249, 0.4243, 0.3517], ["Se", "4a", 0.138, 0.2669, 0.8956], ["Se", "4a", 0.1781, 0.0801, 0.3912]], "relaxed_in": "r²SCAN+rVV10", "starting_structure": "a calculated one from the Alexandria database"}, "ground_state": {"method": "r²SCAN+rVV10", "program": "dft", "energy_above_hull_meV_per_atom": 9, "magnetic_order": "none"}, "notes_on_the_results": {"notes": ["The electrons' response keeps r²SCAN's own gap, which is about 1.0 eV on its k-mesh, though a mesh can miss the band edges. The cell is clamped, as above its acoustic resonances, so the part that a piezoelectric strain adds is left out.", "The product n³r is largest for about the same light and field as r.", "The remaining notes are on the crystal's structure and ground state.", "The crystal lies 9 meV per atom above another structure of this formula, one built by analogy with a form of In₂S₃, in space group I4_1/amd.", "At its size, the gap in r²SCAN+rVV10 is typically 20 to 40% too narrow, by our tests, and can be under half the real one."]}, "run_times": {"this_property": ["r²SCAN DFPT Raman tensors and χ⁽²⁾ with their ground state (10 atoms, 4×4×4 k-mesh, 9×9×9 k-mesh for the density and further k-points of its own for the field's response): 29 min on 16 vCPUs (Intel Xeon).", "r²SCAN+rVV10 finite-difference Γ-point phonons with their ground state (10 atoms, 100 k-points): 3.3 min on 16 vCPUs (Intel Xeon).", "r²SCAN DFPT permittivity and Born charges with their ground state (10 atoms, 100 k-points, further k-points of its own for the field's response): 90 s on 16 vCPUs (AMD EPYC).", "Together these used 8.9 vCPU-hours."]}}